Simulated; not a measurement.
{"formula": "Rb3TlO3", "space_group": "P2_1/c", "property": "effective masses", "method": {"name": "r²SCAN without spin–orbit coupling or phonons, as the bare bands' conductivity masses, averaged over each edge's carriers at 300 K", "program": "Our DFT code and BoltzTraP2 26.3.1", "known_error": "We have no test on bands as narrow as its holes', whose masses depend strongly on the functional, and whose real carriers often hop as small polarons, while in our tests the electrons' masses of 12 semiconductors were 8% off HSE06's."}, "notes": ["A carrier's mass is the harmonic mean over directions.", "The distance to the next band is the least at one k-point, among the states within 0.1 eV of the edge.", "A density-of-states mass gives the effective density of states at 300 K, and can lie under the conductivity mass where a band isn't parabolic.", "Values are capped at 50 mₑ. A heavier mass is only rough, and the interpolation's noise can make it far too light.", "Coordinates of k are in the reciprocal axes of the conventional cell.", "The remaining notes are on the crystal's structure and ground state.", "The gap in r²SCAN is typically 20 to 30% too narrow, by our tests."], "caution": "Some of these results are doubtful; see the notes after them.", "structure": {"cell": {"a": 7.831, "b": 7.143, "c": 11.49, "beta": 93.61}, "sites": [["Rb", "4e", 0.0574, 0.1306, 0.1552], ["Rb", "4e", 0.3594, 0.1826, 0.9252], ["Rb", "4e", 0.3685, 0.7009, 0.8095], ["Tl", "4e", 0.1658, 0.5937, 0.0698], ["O", "4e", 0.1083, 0.0374, 0.3947], ["O", "4e", 0.2591, 0.6336, 0.5373], ["O", "4e", 0.3089, 0.0682, 0.6956]], "relaxed_in": "r²SCAN", "starting_structure": "a calculated one from the Materials Project"}, "values": {"electron_mass_mₑ": 0.5, "electron_masses_by_direction_mₑ": {"along b": 0.47, "at 3° from [101]": 0.49, "at 25° from [10−1]": 0.52}, "electron_density_of_states_mass_mₑ": 0.48, "effective_density_of_conduction_states_at_300_K_per_cm3": 8.4e+18, "conduction_bottom_at": "Γ", "distance_to_the_next_conduction_band_eV": 0.8, "hole_mass_mₑ": 35, "hole_masses_by_direction_mₑ": {"along b": 23, "at 10° from the normal to the bc plane": 39, "at 10° from c": "over 50"}, "hole_density_of_states_mass_mₑ": 21, "effective_density_of_valence_states_at_300_K_per_cm3": 2.4e+21, "valence_top_at": "near k = (0.33, 0, −0.33)", "distance_to_the_next_valence_band_eV": 0.0}, "ground_state": {"method": "r²SCAN", "program": "our DFT code", "energy_above_hull_meV_per_atom": 0, "magnetic_order": "none"}, "notes_on_the_results": {"notes": ["Holes, whose edge lies at a point near k = (0.33, 0, −0.33): 23.2 mₑ along b, 38.8 at 10° from the normal to the bc plane and 59 at 10° from c, with a harmonic mean of 34.9. Their density-of-states mass, with all bands and valleys, is 20.9 mₑ. At the edge's own wavevector, the next band lies 0.02 eV lower. Among the states within 0.1 eV of the edge, that vertical distance falls to zero.", "HSE06 puts the valence top at zone-boundary point k = (0.5, 0, 0), so the holes' masses may differ from these.", "The remaining notes are on the crystal's structure and ground state.", "An estimate puts this formula's other structure higher. It rests on a stored DFT result in ABINIT's r²SCAN, shifted by a fit to the scale of our DFT code's r²SCAN. Only the shift depends on a structure that a learned potential relaxed."]}, "run_times": {"this_property": ["Our DFT code, r²SCAN single point with band energies, 5 runs (28 atoms, 18 k-points): from 21 s (bands at 30 k-points) to 56 s (bands at 320 k-points) on 16 vCPUs (AMD EPYC), summing to 2.6 min.", "Our DFT code, r²SCAN single point with band energies (28 atoms, 18 k-points, bands at 1 k-point): 15 s on 4 vCPUs (AMD EPYC).", "BoltzTraP2, band interpolation and Boltzmann transport (28 atoms, 20 bands, 319 irreducible k-points): 11 s on 4 vCPUs (Intel Xeon).", "Together these used 43 vCPU-minutes."]}}